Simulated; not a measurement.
{"formula": "K4ZnAs2", "space_group": "R-3m", "property": "point defect", "of": {"defect": "Cr on Zn's site"}, "method": {"name": "r²SCAN+rVV10 supercell at one k-point, searched from several starting structures in PBEsol, corrected for its size, and set against HSE06's band edges", "program": "VASP 6.6.1, with our DFT code for the band edges and the permittivity, and pydefect 0.10.1 for the correction", "known_error": "Twenty-nine levels of Ti to Cu, nearly all in tetrahedral semiconductors, were 0.2 eV from measured ones on average, but both in gaps of over 3.5 eV were 0.8 too high; formation energies were 0.5 eV off for Schottky and Frenkel pairs, nearly all in halides, and a like calculation of neutral oxygen vacancies was 0.8 eV off."}, "notes": ["Charges from +4 to −2 were calculated, in a supercell of 56 atoms whose images lie 11.4 Å apart. There, at one mean-value k-point, away from Γ, VASP relaxed 33 defect structures with PBEsol, and then, with r²SCAN+rVV10, the best at each charge that the defect held. A relaxation stops, often at its first step in the second functional, once it is predicted to gain under 4 meV more in the first or 8 meV in the second, and that gain is counted. One that runs out of steps may have up to 50 meV left. The size correction (after Kumagai and Oba) uses a static permittivity of 6.4 to 10.3 by axis.", "Only the nearest neighbours are listed, so longer bonds may be left out.", "The remaining notes are on the crystal's structure and ground state.", "The gap in r²SCAN+rVV10 is typically 20 to 30% too narrow, by our tests."], "caution": "Some of these results are doubtful; see the notes after them.", "structure": {"cell": {"a": 5.69, "c": 26.706}, "sites": [["K", "6c", 0, 0, 0.2085], ["K", "6c", 0, 0, 0.3829], ["Zn", "3a", 0, 0, 0], ["As", "6c", 0, 0, 0.0854]], "relaxed_in": "r²SCAN+rVV10", "starting_structure": "a measured one from the Crystallography Open Database"}, "values": {"stable_charges": null, "transition_levels": null, "formation_energy_with_fermi_level_at_valence_band_top_eV": null, "formation_energy_with_fermi_level_in_mid_gap_eV": null}, "ground_state": {"method": "r²SCAN+rVV10", "program": "our DFT code", "energy_above_hull_meV_per_atom": 0, "magnetic_order": "none"}, "notes_on_the_results": {"notes": ["The band edges are HSE06's, by our DFT code, 1.4 eV apart. Aligned by the mean electrostatic potential, HSE06's valence-band top lies 0.21 eV below r²SCAN+rVV10's, and its conduction-band bottom 0.13 eV above r²SCAN+rVV10's, whose gap is 1.09 eV with the supercell's settings. Unless it is said below, a deep level stays put while those edges move, so its depth changes by that edge's shift.", "The defect's levels aren't settled, since at a charge of +2 a run didn't finish or didn't settle.", "The study goes on without counting those runs of the defect, so none of the numbers below is settled. That leaves no calculated state at a charge of +2, though one there may be stable. It may lie far lower, so any formation energy below may be far too high, and any charge beyond those that were calculated is a guess. As the Fermi level rises through the gap, the defect's charge goes from +1 to 0. (+1/0) lies 0.41 eV above the valence-band top and 1.01 eV below the conduction-band bottom.", "At a charge of +1, with three unpaired electrons and 82% of the atoms' spin on one Cr, it has 2 As at 2.32 Å, where Zn had 2 As at 2.28 Å, and lies 0.3 Å off the site. At a charge of 0, with four unpaired electrons and 88% of the atoms' spin on one Cr, it has 2 As at 2.39 Å, where Zn had 2 As at 2.28 Å.", "Formation energy, not settled: 0.87 eV with the Fermi level in mid-gap (0.45 eV at the valence-band top and 0.87 eV at the conduction-band bottom), under the conditions of growth that favour the defect most, with chemical potentials, counted from the elements at 0 K, of 0.00 eV for Cr and −0.80 eV for Zn, in equilibrium with elemental Cr, solid K₃As from the Materials Project and solid K₃Cr₂As₃ from our own calculations.", "At a charge of +1 the defect can capture an electron from the conduction-band bottom, which frees 1.01 eV. Its luminescence isn't settled, since its levels aren't, so these numbers are only for information. The atoms then move, by 4.5 amu^½ Å in mass-weighted distance, and give 0.32 eV to phonons, so the emission peaks at 0.70 eV. Of that relaxation, 0.15 eV is the correction for the cell's size, mostly for the ions' polarisation beyond it. The motion and its forces are only those within the cell. By the forces that set off that motion, the phonons' mean energy is 20 meV, and so the Huang–Rhys factor is 16. That makes the band 0.19 eV wide at half its height in the cold, and 0.31 eV at 300 K. The two states' parabolas cross 0.38 eV up, which is the classical barrier to capture without light. Any error in HSE06's gap passes into these energies.", "At a charge of +1 at least one starting structure didn't settle, or rearranged the whole cell, and is left out. Where Cr has a partly filled d or f shell, its levels are less sure, since r²SCAN misplaces such a shell."]}, "run_times": {"this_property": ["Our DFT code, r²SCAN single point, 2 runs (7 atoms): 5 s (32 k-points) and 8 s (196 k-points) on 4 vCPUs (AMD EPYC).", "Our DFT code, r²SCAN single point with band energies, 3 runs (7 atoms, 32 k-points): from 6 s (bands at 12 k-points) to 10 s (bands at 47 k-points) on 4 vCPUs (AMD EPYC), summing to 23 s.", "Our DFT code, HSE06 single point (7 atoms, 64 k-points): 46 s on 16 vCPUs (AMD EPYC).", "Our DFT code, r²SCAN single point with band energies (7 atoms, 108 k-points, bands at 4 k-points): 6 s on 4 vCPUs (AMD EPYC).", "Our DFT code, r²SCAN DFPT Γ-point phonons, permittivity and Born charges with their ground state (7 atoms, 108 k-points, further k-points of its own for the field's response): 30 s on 16 vCPUs (AMD EPYC).", "pydefect, finite-size charge corrections, 31 runs: 2 to 4 s each on 4 vCPUs, summing to 83 s.", "Its runs, timed or not, include those on the perfect crystal, and any on an element, but not those behind its hull of competing phases."]}}